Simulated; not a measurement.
{"material": "SnS₂ on WS₂", "family": "stacked monolayers of unlike semiconductors", "design": {"first": "WS2", "second": "SnS2"}, "what": "The band offsets of one monolayer on another. The barrier for an electron is the second sheet's conduction edge less the first's, and for a hole the first's valence edge less the second's. Where a sheet's two faces are of different elements, the one named last faces the other sheet. A polar sheet's free structure may be given either way up. No sheet's stability was tested. Structures are Cartesian, in Å.", "method": "Each free sheet is relaxed in r²SCAN+rVV10 within its structure type, after a rough relaxation in PBEsol. Its band edges against the vacuum are HSE06's, with r²SCAN's shift by spin–orbit coupling. A slightly strained common cell, relaxed in r²SCAN+rVV10, adds the dipole that joining makes. It stands for a twisted or incommensurate stack, on which the spacing and binding depend. The sheets' mixing of states and screening of each other are left out, as are excitons, and an alloy is one ordered cell. All is in VASP, without spin polarisation.", "check_against_measurements": {"summary": "No barrier for electrons was scored against a measurement in this family. Five between dichalcogenides of Mo, W or Pt were missed by 0.07 eV on average (Baranowski 2017, Li 2021, Catanzaro 2023, Zhao 2024, Zhang 2025). The one that was found for another sheet, from MoS₂ into BN, is converted from two measurements for holes that disagree (Xing 2020, Huberich 2026), and the calculation is 1.3 eV under their mean. The barrier for holes failed its check, mostly through doubtful measurements that it missed by up to 2.8 eV, as from WSe₂ into SnS₂ (Zribi 2019). It was 0.4 to 0.5 eV too small into BN from three dichalcogenides (Ulstrup 2019, Sushko 2020, Magorrian 2022), and 0.4 too large from MoSe₂ into PbI₂ (Xiao 2020). From WS₂ into GaS it is 0.97 eV, against 0.58 for stoichiometric GaS and 0.92 for a sulphur-poor film (Lu 2021). The least change below is a guess from those misses. No binding energy was checked.", "properties": {"barrier for electrons": {"bar": "unchecked", "least_change_taken_as_resolved": "0.6 eV"}}, "failed": {"barrier for holes": "an error in a change of 1.12 eV, against a bar of 0.35 and 1.07 for predicting no change, mostly through three doubtful measurements among nine"}}, "first": {"name": "WS2", "formula": "WS2", "structure_type": "trigonal prisms, like MoS₂", "edges_against_the_facing_vacuum_eV": {"r2SCAN": {"valence": -5.894, "conduction": -3.929}, "HSE06": {"valence": -6.093, "conduction": -3.777}, "HSE06_with_spin_orbit_shift": {"valence": -5.878, "conduction": -3.834}}, "edges_in_this_cell's_zone": ["K", "K"], "gap_eV": 2.044, "least_direct_gap_eV": 2.044, "vacuum_rise_from_far_to_facing_side_eV": -0.0, "before_relaxing": {"symbols": ["S", "W", "S"], "cell": [[3.1702, 0.0, 0.0], [-1.5851, 2.745474, 0.0], [0.0, 0.0, 17.166287]], "positions": [[0.0, 1.830316, 7.0], [0.0, 0.0, 8.583144], [0.0, 1.830316, 10.166287]]}, "relaxed": {"symbols": ["S", "W", "S"], "cell": [[3.173337, 0.0, 0.0], [-1.586668, 2.74819, 0.0], [0.0, 0.0, 17.126216]], "positions": [[-0.0, 1.832127, 7.0], [-0.0, 0.0, 8.563108], [-0.0, 1.832127, 10.126216]]}}, "second": {"name": "SnS2", "formula": "SnS2", "structure_type": "octahedra, like CdI₂", "edges_against_the_facing_vacuum_eV": {"r2SCAN": {"valence": -7.094, "conduction": -5.125}, "HSE06": {"valence": -7.396, "conduction": -4.936}, "HSE06_with_spin_orbit_shift": {"valence": -7.391, "conduction": -4.934}}, "edges_in_this_cell's_zone": ["0.28 Å⁻¹ from Γ", "M"], "gap_eV": 2.457, "least_direct_gap_eV": 2.74, "vacuum_rise_from_far_to_facing_side_eV": 0.0, "before_relaxing": {"symbols": ["S", "Sn", "S"], "cell": [[3.4892, 0.0, 0.0], [-1.7446, 3.021736, 0.0], [0.0, 0.0, 16.753491]], "positions": [[-0.0, 2.014491, 7.0], [0.0, 0.0, 8.376745], [1.7446, 1.007245, 9.753491]]}, "relaxed": {"symbols": ["S", "Sn", "S"], "cell": [[3.656027, 0.0, 0.0], [-1.828014, 3.166213, 0.0], [0.0, 0.0, 16.933342]], "positions": [[-0.0, 2.110808, 7.0], [-0.0, 0.0, 8.466671], [1.828014, 1.055404, 9.933342]]}}, "alignment": "type II, with electrons in SnS₂ and holes in WS₂, 0.94 eV apart", "barriers_from_first_into_second_eV": {"electron": -1.108, "hole": 1.521}, "stack": {"principal_strains": [[-0.0011, -0.0011], [0.0011, 0.0011]], "spacing_A": 3.4, "rigid_binding_meV_per_A2": 15.0, "rise_of_second_sheet_by_the_dipole_eV": -0.008, "before_relaxing": {"symbols": ["S", "W", "S", "S", "W", "S", "S", "W", "S", "S", "W", "S", "S", "Sn", "S", "S", "Sn", "S", "S", "Sn", "S"], "cell": [[6.339553, 0.0, 0.0], [-3.169776, 5.490214, 0.0], [0.0, 0.0, 23.461558]], "positions": [[-0.0, 1.830072, 7.0], [0.0, 0.0, 8.563108], [-0.0, 1.830072, 10.126216], [-1.584888, 4.575179, 7.0], [-1.584888, 2.745107, 8.563108], [-1.584888, 4.575179, 10.126216], [3.169777, 1.830072, 7.0], [3.169777, 0.0, 8.563108], [3.169777, 1.830072, 10.126216], [1.584889, 4.575179, 7.0], [1.584889, 2.745107, 8.563108], [1.584889, 4.575179, 10.126216], [2.423184, 0.170001, 16.461558], [3.479777, 2.000071, 14.994887], [1.366592, 2.000072, 13.528216], [-0.746592, 2.000072, 16.461558], [0.310001, 3.830143, 14.994887], [-1.803184, 3.830144, 13.528216], [2.423185, 3.830144, 16.461558], [0.31, 0.17, 14.994887], [4.536368, 0.170001, 13.528216]]}, "relaxed": {"symbols": ["S", "W", "S", "S", "W", "S", "S", "W", "S", "S", "W", "S", "S", "Sn", "S", "S", "Sn", "S", "S", "Sn", "S"], "cell": [[6.339553, 0.0, 0.0], [-3.169776, 5.490214, 0.0], [0.0, 0.0, 23.465344]], "positions": [[-6.3e-05, 1.830034, 7.00078], [-0.000342, 0.000236, 8.565173], [-0.002155, 1.83029, 10.132962], [-1.584699, 4.575381, 7.0], [-1.585118, 2.745531, 8.565723], [-1.583511, 4.578422, 10.126894], [3.170013, 1.830084, 7.000988], [3.170904, 0.000541, 8.565284], [3.170615, 1.830484, 10.134851], [1.585096, 4.574971, 7.000445], [1.584925, 2.743936, 8.565954], [1.585644, 4.571249, 10.130367], [2.422391, 0.169831, 16.464325], [3.480475, 2.000237, 14.998071], [1.367846, 2.000537, 13.529615], [-0.746136, 2.00006, 16.465344], [0.310472, 3.829718, 14.998847], [-1.805166, 3.826014, 13.53346], [2.422289, 3.830987, 16.464762], [0.31015, 0.170393, 14.998924], [4.535036, 0.172931, 13.531219]]}}, "run_times": ["r²SCAN+rVV10 relaxation of a free sheet in VASP, on 10×10 k-points (3 atoms): 177 s on 16 vCPUs (AMD EPYC).", "r²SCAN and HSE06 bands of a free sheet in VASP, on 18×18 k-points, 2 runs (3 atoms): 174 to 328 s each on 16 vCPUs (AMD EPYC, Intel Xeon).", "r²SCAN bands of a free sheet with spin–orbit coupling in VASP, on 36×36 k-points, 2 runs (3 atoms): 240 to 400 s each on 16 vCPUs (AMD EPYC, Intel Xeon).", "r²SCAN+rVV10 relaxation of a free sheet in VASP, on 9×9 k-points (3 atoms): 256 s on 16 vCPUs (AMD EPYC).", "r²SCAN+rVV10 search for the stack's spacing in VASP, on 4×4 k-points (21 atoms): 359 s on 16 vCPUs (AMD EPYC).", "r²SCAN+rVV10 relaxation of the stack in VASP, on 4×4 k-points (21 atoms): 642 s on 16 vCPUs (AMD EPYC).", "r²SCAN+rVV10 energy and dipole of the stack in VASP, on 4×4 k-points (21 atoms): 331 s on 16 vCPUs (AMD EPYC).", "r²SCAN+rVV10 energy and dipole of the stack's lower sheet in VASP, on 4×4 k-points (12 atoms): 237 s on 16 vCPUs (AMD EPYC).", "r²SCAN+rVV10 energy and dipole of the stack's upper sheet in VASP, on 4×4 k-points (9 atoms): 117 s on 16 vCPUs (AMD EPYC)."]}